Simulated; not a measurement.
{"formula": "CsK2CeBr8", "space_group": "P2/m", "property": "relaxed structure and formation energy", "method": {"name": "r²SCAN+rVV10", "program": "dft", "known_error": "On compounds with a large volume per atom in our tests, it missed measured formation enthalpies by 0.06 eV per atom and volumes by 1.7% on average. Its competing phases and elements may have used any of our builds. Put on one zero, their energies agreed within 0.13 meV per atom in nine of ten, but about one magnetic run in fifty ended in another state."}, "notes": ["The hull is built from a list of measured and predicted phases of these elements, in the same method. Most of those were relaxed by a learned potential and then loosely by DFT, which in a few left the potential's cell as it was.", "The states at the Fermi level are averaged over about 0.1 eV.", "A label such as Br1 counts that element's sites, in the structure's order.", "The formation energy is relative to bcc Cs, bcc K, fcc Ce and solid Br₂.", "Our list of phases has no other structure of this formula, so none was compared.", "r²SCAN leaves the 4f electron of trivalent Ce at the Fermi level, which can make an insulator a metal. A partly filled 4f shell has several states in r²SCAN, and a calculation can end in one that is up to 0.1 eV per atom above the lowest."], "caution": "Some of these results are doubtful; see the notes after them.", "structure": {"cell": {"a": 5.916, "b": 7.537, "c": 9.622, "beta": 107.67}, "sites": [["Cs", "1a", 0, 0, 0], ["K", "2n", 0.3428, 0.5, 0.6852], ["Ce", "1g", 0.5, 0, 0.5], ["Br", "2m", 0.3819, 0, 0.76], ["Br", "2n", 0.2464, 0.5, 0.9998], ["Br", "4o", 0.1815, 0.2648, 0.3672]], "relaxed_in": "r²SCAN+rVV10", "before_relaxation": {"source": "a calculated one from the Alexandria database", "space_group": "P-1", "cell": {"a": 6.182, "b": 7.909, "c": 10.585, "alpha": 89.95, "beta": 89.54, "gamma": 89.96}, "sites": [["Cs", "1a", 0, 0, 0], ["K", "2i", 0.4961, 0.5002, 0.2781], ["Ce", "1b", 0, 0, 0.5], ["Br", "2i", 0.2266, 0.6931, 0.5025], ["Br", "2i", 0.2437, 0.5063, 0], ["Br", "2i", 0.2453, 0.1373, 0.6965], ["Br", "2i", 0.2501, 0.1323, 0.301]]}}, "values": {"formation_energy_eV_per_atom": -1.768, "energy_above_hull_meV_per_atom": 29, "cohesive_energy_eV_per_atom": 3.34, "band_gap_eV": 0.0, "states_at_fermi_level_per_eV_per_atom": 0.14, "unenhanced_sommerfeld_coefficient_mJ_per_K2_per_mol_of_atoms": 0.33, "density_g_per_cm3": 4.02, "volume_Å3_per_atom": 34.07, "magnetic_order": "none", "list_of_orders": [{"order": "spins opposed in all of the Ce–Ce pairs at 9.61 Å (0.2 μB on Ce)", "energy_meV_per_magnetic_atom": -24}, {"order": "no moments", "energy_meV_per_magnetic_atom": 0}], "dimensions_of_bonding": 3, "is_polar": false, "nearest_neighbours_Å": {"Ce–Br": 2.78, "Br–Br": 2.92, "K–Br": 3.25, "Cs–Br": 3.68}, "neighbours": {"Cs": "12 Br at 3.68 to 4.04 Å [distorted CsBr₁₂ icosahedron]", "K": "10 Br at 3.25 to 3.83 Å", "Ce": "6 Br (4 at 2.78 and 2 at 2.79 Å) [CeBr₆ octahedron, angles 85 to 95°]", "Br1": "1 Ce at 2.79 Å, 2 Cs at 3.68 and 3.69 Å and 2 K at 3.83 Å", "Br2": "2 Br at 2.92 and 3.00 Å, 2 K at 3.25 and 3.26 Å and 2 Cs at 4.04 Å", "Br3": "1 Ce at 2.78 Å, 3 K (1 at 3.41, 1 at 3.47 and 1 at 3.49 Å) and 1 Cs at 3.91 Å"}, "lowest_mixture_of_other_formulas": [{"formula": "Cs2CeBr6", "space_group": "Fm-3m", "share_of_atoms": 0.375, "formation_energy_eV_per_atom": -1.992, "structure_is_by_analogy": true}, {"formula": "K2CeBr5", "space_group": "Pnma", "share_of_atoms": 0.333, "formation_energy_eV_per_atom": -2.126, "structure_is_from": "the Materials Project"}, {"formula": "KBr3", "space_group": "Pnma", "share_of_atoms": 0.25, "formation_energy_eV_per_atom": -1.036, "structure_is_by_analogy": true}, {"formula": "KBr", "space_group": "Fm-3m", "share_of_atoms": 0.042, "formation_energy_eV_per_atom": -1.979, "structure_is_from": "the Materials Project"}], "energy_above_that_mixture_meV_per_atom": 29}, "notes_on_the_results": {"notes": ["DFT reaches this structure both by itself and after a learned potential has taken the relaxation's first steps. No distortion of lower symmetry was looked for, except any that an order of spins or orbitals brings, so the crystal may be unstable against one.", "The crystal's relaxation began in space group P-1 with 12 atoms in the primitive cell, and ended within 0.03 Å of the higher symmetry of space group P2/m.", "This is the lowest state found from nine collinear starts. The list's distances and energies, per Ce, are from rougher runs with fewer k-points, on the structure relaxed from parallel spins. With the two compared states relaxed and with the full k-points, none of them lies lower.", "In our runs, under 1% of the halogen-rich crystals that began from a measured structure were metals without moments. So the real crystal may distort, split its valences or take moments, and have a gap, though HSE06 seldom opened one in such a metal's own structure."]}, "run_times": {"relaxation_and_ground_state": ["The learned potential PET-MAD, first guess at the structure, which DFT may not use (12 atoms): 18 s on 4 vCPUs (AMD EPYC).", "r²SCAN+rVV10 single point, 15 runs: from 4 s (12 atoms, 48 k-points, light settings) to 50 s (24 atoms, 24 k-points, spin-polarised, light settings) on 16 vCPUs, summing to 5.6 min.", "r²SCAN+rVV10 relaxation, 6 runs: from 9 s (12 atoms, 48 k-points, 2 steps) to 9.1 min (24 atoms, 120 k-points, spin-polarised, 4 steps) on 16 vCPUs (Intel Xeon), summing to 15 min.", "r²SCAN+rVV10 relaxation, 2 runs (24 atoms, spin-polarised): 29 min (48 k-points, 13 steps) and 36 min (120 k-points, 4 steps) on 32 vCPUs (Intel Xeon).", "r²SCAN+rVV10 single point (24 atoms, 120 k-points, spin-polarised): 10 min on 32 vCPUs (Intel Xeon).", "r²SCAN+rVV10 single point with band energies (12 atoms, 128 k-points, bands at 319 k-points): 42 s on 16 vCPUs (Intel Xeon).", "Together these used 45 vCPU-hours."]}}